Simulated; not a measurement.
{"material": "amorphous B₅₅C₂₈H₁₇ at 2.052 g/cm³", "nominal_atomic_percent": {"B": 55.0, "C": 28.0, "H": 17.0}, "how_its_cells_were_made": "Learned potentials (NEPs) cooled 6 melts of about 112 atoms (starting temperature 3000 to 3300 K) at 26 to 450 K/ps, at the stated density. Of several coolings of each, the amorphous one of lowest energy was annealed by the learned potential PET-MAD. The amorphous ones were 6 from NEP89. VASP, in r²SCAN+rVV10 without spin, then relaxed each glass's atoms at 0 K. Springs hindered gas molecules from forming while it was hot. The density is an input. So fast a quench leaves far more dangling bonds than a real film has, and the composition may really crystallise or unmix.", "cells": 6, "density": {"method": "It's an input.", "g_per_cm3": 2.05}, "pressure": {"method": "The static pressure at that density, in r²SCAN+rVV10 by our DFT code.", "known_error": "It was within 1.5 GPa of VASP's in 19 films. It depends on the quench, and isn't a prediction of a deposited film's stress.", "gpa": 0.2}, "thermal_conductivity": {"method": "Calculated by the harmonic theory of Allen and Feldman, in r²SCAN+rVV10 without spin, by our plane-wave PAW DFT code. That relaxed each cell's atoms again at its volume, to 0.003 eV/Å, and found its force constants by perturbation theory, at 500 eV and the k-point (¼, ¼, ¼). They were interpolated to 4×4×4 wavevectors, with the long-ranged forces of the Born charges. Those forces are left out in cells 2, 3, 4, 5 and 6, where the filled and empty levels at that k-point, which may be a defect's, lie within 0.5 eV, and the levels there are smeared by 0.05 eV. A mode's diffusivity sums its couplings to the others by the heat flux, and we gave that sum's delta function a Gaussian's standard deviation of 2.1 to 2.2 meV, which is four spacings of the lower half of the modes. The modes have Bose–Einstein statistics, and the structure is frozen at every temperature. Anharmonicity, the long free paths of sound waves, any electrons' heat and a film's interfaces are left out.", "known_error": "It failed its check, and can read far too low. For 17 films of silicon nitride, silicon and carbon at room temperature, it gave a median 0.7 of the measured value, and 0.4 to 1.0 for eight in ten. It told them apart no better than one constant does. Hydrogenated silicon came out at a third of the measured value, and a bulk diamond-like carbon at under a tenth. Three carbon films read 0.8 to 1.5 at room temperature, and 0.4 to 0.9 at 100 K.", "numerical_tests": "In tests on ten networks' cells, more k-points moved the value at 300 K by 1% or less, and the Born charges' forces by up to 3%. Twice the atoms raised silicon's by 11%. VASP's force constants, with our own sum, agreed within about 1% in one cell.", "cautions": ["Some of these results are doubtful; see the notes after them."], "at_300_k_w_per_m_k": 1.32, "its_standard_error_over_the_cells": 0.02, "by_cell_at_300_k_w_per_m_k": {"1": 1.32, "2": 1.28, "3": 1.35, "4": 1.34, "5": 1.38, "6": 1.24}, "thermal_diffusivity_at_300_k_mm2_per_s": 0.577, "by_temperature_w_per_m_k": {"100 K": 0.411, "150 K": 0.697, "200 K": 0.95, "250 K": 1.16, "300 K": 1.32, "400 K": 1.54, "500 K": 1.68, "600 K": 1.77}, "notes_on_the_results": {"cautions": ["In every cell, halving or doubling the Gaussian changes the value at 100 K by 16 to 27%."]}}, "minimum_thermal_conductivity": {"method": "Cahill and Pohl's formula, for comparison, with the speeds of sound from Voigt's averages of VASP's r²SCAN+rVV10 elastic constants. For those a learned potential proposed how the ions follow a strain.", "known_error": "For 17 films, the value at 300 K was a median 0.75 of the measured one, and 0.55 to 1.5 for eight in ten. It told them apart no better than one constant does.", "longitudinal_and_transverse_speeds_km_per_s": [11.0, 6.54], "at_300_k_w_per_m_k": 1.9, "at_high_temperature_w_per_m_k": 3.4}, "thermodynamics": {"method": "Our harmonic sums over the same r²SCAN+rVV10 modes of our DFT code, at constant volume.", "known_error": "They weren't checked against measurements. They leave out anharmonicity, expansion, the glass transition and the configurational entropy.", "heat_capacity_j_per_g_k": {"100 K": 0.188, "150 K": 0.409, "200 K": 0.653, "250 K": 0.893, "300 K": 1.11, "400 K": 1.47, "500 K": 1.73, "600 K": 1.91}, "vibrational_entropy_at_300_k_j_per_k_and_mole_of_atoms": 6.65, "zero_point_energy_mev_per_atom": 157.0}, "vibrations": {"method": "Our sums over the same harmonic r²SCAN+rVV10 modes and Allen–Feldman diffusivities of our DFT code, with the cells pooled. A participation ratio is 1 where all atoms share a mode's energy equally.", "known_error": "They weren't checked against measurements. In four cells of various glasses, VASP's wavenumbers agreed within about 5 cm⁻¹ (root mean square). So small a cell describes the lowest band poorly, and overstates a localised mode's participation ratio.", "columns": ["per cent of the modes", "their mean diffusivity in mm²/s", "per cent of the conductivity at 300 K", "their mean participation ratio at Γ", "per cent of the infrared intensity at Γ, by the Born charges of cell 1"], "by_wavenumber_per_cm": {"0 to 200": [3.7, 1.563, 23.1, 0.33, 2.5], "200 to 400": [14.1, 0.724, 35.1, 0.41, 7.3], "400 to 600": [19.2, 0.515, 25.7, 0.43, 11.9], "600 to 800": [18.4, 0.348, 11.4, 0.41, 11.5], "800 to 1000": [16.7, 0.202, 3.6, 0.31, 14.0], "1000 to 1200": [14.7, 0.096, 0.9, 0.2, 21.8], "1200 to 1400": [5.9, 0.027, 0.1, 0.07, 16.5], "1400 to 1600": [1.4, 0.004, 0.0, 0.03, 3.4], "1600 to 1800": [0.1, 0.003, 0.0, 0.02, 4.3], "1800 to 2000": [0.2, 0.0, 0.0, 0.01, 0.0], "2000 to 2200": [0.3, 0.0, 0.0, 0.01, 0.0], "2200 to 2400": [0.1, 0.0, 0.0, 0.01, 0.0], "2400 to 2600": [0.6, 0.0, 0.0, 0.01, 4.2], "2600 to 2800": [0.2, 0.0, 0.0, 0.01, 0.4], "2800 to 3000": [1.6, 0.001, 0.0, 0.01, 1.2], "3000 to 3200": [2.4, 0.001, 0.0, 0.01, 0.9]}}, "run_times": ["r²SCAN+rVV10 relaxation, perturbation theory with a field and Allen–Feldman sums in our DFT code (114 atoms): 459 s on 16 vCPUs (AMD EPYC).", "r²SCAN+rVV10 relaxation, perturbation theory and Allen–Feldman sums in our DFT code, 5 runs (111 to 114 atoms): 313 to 375 s each on 16 vCPUs (AMD EPYC)."]}